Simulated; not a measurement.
{"formula": "K2Ce2VS6", "space_group": "C2/m", "property": "orbital make-up of the electronic states", "method": {"name": "r²SCAN+rVV10, with Löwdin's projections of the states", "program": "our DFT code", "known_error": "In our tests on 61 crystals, our DFT code and VASP agreed within 0.05 eV on a centre and 1 point on a share nine times in ten, but another choice of orbitals often changes a share by 10 to 60% of itself, and typically moves a centre by 0.1 eV, or by 0.3 for an early metal's d and 0.7 for a metal's p."}, "notes": ["Our DFT code projects the states on free atoms' orbitals, made orthogonal by Löwdin's method, and our own script averages over energy, so counts and shares are approximate.", "A shell's centre is the mean energy of the middle 80% of its filled states, over all its element's atoms, and its marks are the means around their 10% and 90% points. Its count includes its share of the bonds, so a formally empty shell has one too.", "Energies are from the valence-band top, and states are counted down to −12 eV, or −17 for K 3p, Ce 5d, V 3d and S 3p. A shell may have gaps between its marks, so its centre is a mean and needn't be a level. Weight in a distant band can pull a mark far out, and the centre too.", "The shares of the highest filled and the lowest empty state are means over any states that are degenerate with them. Those within 0.3 eV can differ, since a flatter band nearby can outweigh that state.", "The rest of the states lies in shells that aren't named, such as most elements' outer s, or in no orbital, as between the atoms. Most metals' empty p shells aren't projected on, so their neighbours' counts and shares take in part of that weight.", "The d shell of Ce is wide enough to take in part of the neighbours' states, so its weight in the filled states can be too high.", "These states are calculated without spin–orbit coupling, which would split Ce 4f.", "The remaining notes are on the crystal's structure and ground state.", "r²SCAN leaves the 4f electron of trivalent Ce at the Fermi level, which can make an insulator a metal. A partly filled 4f shell has several states in r²SCAN, and a calculation can end in one that is up to 0.1 eV per atom above the lowest.", "Beside the open 4f shell of trivalent Ce, Eu or Yb, the gap in r²SCAN+rVV10 usually opens at the 4f levels, and was 4 to 8 times too narrow in our tests on five oxides.", "r²SCAN+rVV10 can choose the wrong magnetic order, or give one to a crystal that really has none."], "caution": "The crystal's structure or ground state is in some doubt; see the notes after the results.", "structure": {"cell": {"a": 6.79, "b": 11.581, "c": 7.767, "beta": 107.14}, "sites": [["K", "4g", 0, 0.1703, 0], ["Ce", "4h", 0, 0.3336, 0.5], ["V", "2c", 0, 0, 0.5], ["S", "4i", 0.2413, 0, 0.3059], ["S", "8j", 0.2229, 0.1563, 0.696]], "relaxed_in": "r²SCAN+rVV10", "starting_structure": "a calculated one from the Alexandria database"}, "values": {"filled_shells": {"K 3p": {"electrons_per_atom": 6.0, "centre_eV": -13.86, "lower_mark_eV": -14.0, "upper_mark_eV": -13.6}, "Ce 5d": {"electrons_per_atom": 2.1, "centre_eV": null, "lower_mark_eV": null, "upper_mark_eV": -2.0}, "Ce 4f": {"electrons_per_atom": 1.0, "centre_eV": -1.27, "lower_mark_eV": -2.7, "upper_mark_eV": -0.1}, "V 3d": {"electrons_per_atom": 3.6, "centre_eV": -1.24, "lower_mark_eV": -3.6, "upper_mark_eV": 0.0}, "S 3p": {"electrons_per_atom": 4.7, "centre_eV": -2.55, "lower_mark_eV": -3.7, "upper_mark_eV": -1.5}}, "shares_within_0.3_eV_of_the_valence_band_top_percent": {"V 3d": 64, "Ce 4f": 22, "S 3p": 10, "Ce 5d": 2, "the rest": 2}, "shares_within_0.3_eV_of_the_conduction_band_bottom_percent": {"Ce 4f": 93, "V 3d": 3, "S 3p": 2, "Ce 5d": 2, "the rest": 1}, "shares_of_the_highest_filled_state_percent": {"V 3d": 65, "Ce 4f": 19, "S 3p": 12, "Ce 5d": 3, "the rest": 2}, "shares_of_the_lowest_empty_state_percent": {"Ce 4f": 99}, "other_spins_edge_below_the_valence_band_top_eV": 1.23, "other_spins_edge_above_the_conduction_band_bottom_eV": 0.32, "top_and_bottom_have_opposite_spins": false}, "ground_state": {"method": "r²SCAN+rVV10", "program": "our DFT code", "energy_above_hull_meV_per_atom": 95, "magnetic_order": "ferromagnetic", "kind_of_order_is_decided_in_this_method": false}, "notes_on_the_results": {"notes": ["Part of Ce 5d lies far down, among the s bands, which pull its lower mark down to −12.3 eV, and can pull its centre too, which comes out at −4.20 eV, so neither is given as a value.", "The highest energy at which K 3p holds most of the states is −13.71 eV, and the next band begins 0.65 eV above that.", "The remaining notes are on the crystal's structure and ground state.", "The magnetic order is undecided, since the lowest states are too close to rank with confidence."]}, "run_times": {"this_property": ["Our DFT code, r²SCAN+rVV10 single point with density of states (11 atoms, 100 k-points, 800-point k-mesh for the density of states, spin-polarised): 1.7 min on 16 vCPUs (Intel Xeon)."]}}